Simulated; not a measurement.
{"formula": "Rb2PtP2", "space_group": "Cmcm", "property": "relaxed structure and formation energy", "method": {"name": "r²SCAN+rVV10", "program": "our DFT code"}, "notes": ["A learned potential took the relaxation's first steps, and DFT finished it. No distortion of lower symmetry was looked for, except any that an order of spins or orbitals brings, so the crystal may be unstable against one.", "The values with spin–orbit coupling rest on a further run, with no atom moved. All the others leave it out. In our tests on six compounds, our DFT code and VASP differed by 0.01 eV per atom on average in the coupling's effect on the formation energy.", "The hull is built from a list of measured and predicted phases of these elements, in the same method. Most of those were relaxed by a learned potential and then loosely by DFT, which in a few left the potential's cell as it was.", "In our tests the cohesive energies of 22 transition metals missed by 0.4 eV per atom on average, and a compound carries its elements' errors in proportion.", "A label such as Rb1 counts that element's sites, in the structure's order.", "The formation energy is relative to bcc Rb, fcc Pt and black P (measured enthalpies usually start from red P or else from white P, which lies higher).", "Our list of phases has no other structure of this formula, so none was compared.", "The relaxed crystal is itself among the listed phases, one from the Materials Project."], "caution": "Some of these results are doubtful; see the notes after them.", "values": {"formation_energy_eV_per_atom": -0.632, "energy_above_hull_meV_per_atom": 0, "cohesive_energy_eV_per_atom": 3.61, "band_gap_eV": 0.78, "gap_is_direct": false, "least_direct_gap_eV": 0.9, "density_g_per_cm3": 5.05, "volume_Å3_per_atom": 28.14, "magnetic_order": "none", "formation_energy_with_spin_orbit_eV_per_atom": -0.617, "band_gap_with_spin_orbit_eV": 0.78, "least_direct_gap_with_spin_orbit_eV": 0.91, "dimensions_of_bonding": 3, "is_polar": false, "nearest_neighbours_Å": {"P–P": 2.18, "Pt–P": 2.4, "Rb–Pt": 3.38, "Rb–P": 3.4}, "neighbours": {"Rb1": "2 Pt at 3.38 Å, 6 P (2 at 3.40 and 4 at 3.57 Å) and 4 Rb (2 at 3.72 and 2 at 4.26 Å)", "Rb2": "6 P (2 at 3.42 and 4 at 3.73 Å), 6 Rb (2 at 3.72, 2 at 3.83 and 2 at 4.26 Å) and 4 Pt at 3.76 Å", "Pt": "4 P at 2.40 Å, 2 Pt at 3.04 Å and 2 Rb at 3.38 Å", "P": "1 P at 2.18 Å, 2 Pt at 2.40 Å and 6 Rb at 3.40 to 3.73 Å"}, "lowest_mixture_of_other_formulas": [{"formula": "RbPtP", "space_group": "P2_1/c", "share_of_atoms": 0.533, "formation_energy_eV_per_atom": -0.687, "structure_is_from": "Alexandria"}, {"formula": "Rb5P4", "space_group": "C2/m", "share_of_atoms": 0.4, "formation_energy_eV_per_atom": -0.521, "structure_is_by_analogy": true}, {"formula": "PtP2", "space_group": "Pa-3", "share_of_atoms": 0.067, "formation_energy_eV_per_atom": -0.797, "structure_is_from": "the Materials Project"}], "energy_above_that_mixture_meV_per_atom": -4}, "structure": {"cell": {"a": 6.459, "b": 14.325, "c": 6.082}, "sites": [["Rb", "4c", 0, 0.2105, 0.25], ["Rb", "4c", 0, 0.5814, 0.25], ["Pt", "4a", 0, 0, 0], ["P", "8g", 0.169, 0.8948, 0.25]], "relaxed_in": "r²SCAN+rVV10", "before_relaxation": {"source": "a calculated one from the Materials Project", "space_group": "Cmcm", "cell": {"a": 6.558, "b": 14.392, "c": 6.17}, "sites": [["Rb", "4c", 0, 0.2109, 0.25], ["Rb", "4c", 0, 0.5797, 0.25], ["Pt", "4a", 0, 0, 0], ["P", "8g", 0.1657, 0.8964, 0.25]]}}, "notes_on_the_results": {"notes": ["Through its 4 P, Pt shares edges with 2 Pt. That count leaves out Rb.", "No moments survive from a start with parallel spins.", "The band gap is indirect, from Γ to a point near k = (0.56, 0, 0.28). The least direct gap lies at the zone-boundary point k = (0.5, 0.5, 0). Here k is in the reciprocal axes of the conventional cell.", "At its size, the gap in r²SCAN+rVV10 is typically 20 to 40% too narrow, by our tests, and can be under half the real one."], "on_the_method": {"known_error": "On compounds with a large volume per atom in our tests, it missed measured formation enthalpies by 0.06 eV per atom and volumes by 1.7% on average. Its competing phases and elements may have used any of our builds. Put on one zero, their energies agreed within 0.13 meV per atom in nine of ten, but about one magnetic run in fifty ended in another state."}}, "run_times": {"relaxation_and_ground_state": ["Our DFT code, r²SCAN+rVV10 single point, 4 runs (10 atoms): from 9 s (48 k-points) to 14 s (192 k-points) on 4 vCPUs (AMD EPYC), summing to 48 s.", "Our DFT code, r²SCAN+rVV10 relaxation (10 atoms, 36 k-points, 5 steps): 24 s on 4 vCPUs (Intel Xeon).", "Our DFT code, r²SCAN+rVV10 relaxation (10 atoms, 64 k-points, 2 steps): 7 s on 16 vCPUs (AMD EPYC).", "Our DFT code, r²SCAN+rVV10 single point with band energies (10 atoms, 96 k-points, bands at 97 k-points): 8 s on 16 vCPUs (AMD EPYC).", "Our DFT code, r²SCAN+rVV10 single point with band energies, 3 runs (10 atoms, 96 k-points): from 11 s (bands at 10 k-points) to 21 s (bands at 26 k-points) on 4 vCPUs, summing to 43 s.", "Our DFT code, r²SCAN+rVV10+SOC single point with band energies (10 atoms, 48 k-points, bands at 12 k-points): 7 s on 16 vCPUs (AMD EPYC).", "Together these used 14 vCPU-minutes."]}}